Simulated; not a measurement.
{"series": "Ions by the loss of allyl from Ru(allyl)I(CO)ₙ, in the gas", "what_changes": "the number of CO ligands, n", "about": "These values are gathered from the members' own records, and the series may have further members that aren't given here. A pair of members is compared in the methods that have both. The methods disagree on it if two put it in opposite orders, each by more than any stated margin, and it's otherwise too close to tell if one is within that margin. Signs are counted likewise. A percentage is null where the mean size is within the margin. Agreement between methods doesn't show that they're right.", "quantities": [{"quantity": "the threshold at 0 K of dissociative attachment, with the electron on what is lost, in eV", "methods_and_checks": ["A threshold is the least energy that an electron has to bring for the parts at rest, with no barrier or resonance calculated, and a negative one means that the step gives out energy. Single points in PySCF, in a triple-zeta basis with diffuse functions (quadruple zeta for CCSD(T)), on ωB97X-D3(BJ) structures, with a shared spin–orbit shift and, unless the value is vertical, zero-point energy. A member may never have been made. Each ion has the lowest form that any start reached. Other isomers weren't searched for, and may lie lower. Thresholds of attachment aren't checked against measurements."], "members": [{"member": "e⁻ + Ru(allyl)I → RuI + allyl⁻", "ωB97M-V": 2.45, "PBE0-D3(BJ)": 2.73, "r²SCAN-D4": 2.87, "B2GP-PLYP-D3(BJ)": 2.81, "CCSD(T)": 2.79}, {"member": "e⁻ + Ru(allyl)I(CO) → RuI(CO) + allyl⁻", "note": "The methods disagree on the spin of RuI(CO): the doublet is lower in B2GP-PLYP-D3(BJ), by up to 0.02 eV. The relaxed RuI(CO) is taken as the quartet in every method. ωB97M-V is 0.37 eV from CCSD(T) for this value, so the main value is unsure. Its own record has more doubts.", "ωB97M-V": 2.68, "PBE0-D3(BJ)": 2.81, "r²SCAN-D4": 3.02, "B2GP-PLYP-D3(BJ)": 3.29, "CCSD(T)": 3.05}, {"member": "e⁻ + Ru(allyl)I(CO)2 → RuI(CO)2 + allyl⁻", "ωB97M-V": 1.97, "PBE0-D3(BJ)": 1.97, "r²SCAN-D4": 1.99, "B2GP-PLYP-D3(BJ)": 2.24}, {"member": "e⁻ + Ru(allyl)I(CO)3 → RuI(CO)3 + allyl⁻", "ωB97M-V": 2.02, "PBE0-D3(BJ)": 2.05, "r²SCAN-D4": 2.06, "B2GP-PLYP-D3(BJ)": 2.41}], "agreement": {"margin": 0.05, "all methods": {"on_each_member's_sign": {"agree": 4, "disagree": 0}, "on_each_pair's_order": {"agree": 5, "disagree": 0, "too_close_to_tell": 1}}, "PBE0-D3(BJ) against ωB97M-V": {"on_each_member's_sign": {"agree": 4, "disagree": 0}, "on_each_pair's_order": {"agree": 5, "disagree": 0, "too_close_to_tell": 1}, "mean_difference": 0.11, "mean_absolute_difference_as_percent_of_the_mean_size": 4.8, "mean_absolute_difference_in_changes_between_members_as_percent_of_their_mean_size": 36.7}, "r²SCAN-D4 against ωB97M-V": {"on_each_member's_sign": {"agree": 4, "disagree": 0}, "on_each_pair's_order": {"agree": 5, "disagree": 0, "too_close_to_tell": 1}, "mean_difference": 0.205, "mean_absolute_difference_as_percent_of_the_mean_size": 9.0, "mean_absolute_difference_in_changes_between_members_as_percent_of_their_mean_size": 58.6}, "B2GP-PLYP-D3(BJ) against ωB97M-V": {"on_each_member's_sign": {"agree": 4, "disagree": 0}, "on_each_pair's_order": {"agree": 5, "disagree": 0, "too_close_to_tell": 1}, "mean_difference": 0.408, "mean_absolute_difference_as_percent_of_the_mean_size": 17.9, "mean_absolute_difference_in_changes_between_members_as_percent_of_their_mean_size": 41.0}, "CCSD(T) against ωB97M-V": {"on_each_member's_sign": {"agree": 2, "disagree": 0}, "on_each_pair's_order": {"agree": 1, "disagree": 0}, "mean_difference": 0.355, "mean_absolute_difference_as_percent_of_the_mean_size": 13.8, "mean_absolute_difference_in_changes_between_members_as_percent_of_their_mean_size": 13.0}}}, {"quantity": "the threshold at 0 K of dissociative ionisation, in eV", "methods_and_checks": ["A threshold is the least energy that an electron has to bring for the parts at rest, with no barrier or resonance calculated, and a negative one means that the step gives out energy. Single points in PySCF, in a triple-zeta basis with diffuse functions (quadruple zeta for CCSD(T)), on ωB97X-D3(BJ) structures, with a shared spin–orbit shift and, unless the value is vertical, zero-point energy. A member may never have been made. Each ion has the lowest form that any start reached. Other isomers weren't searched for, and may lie lower. The check that follows covers only the members that are marked as within it. On 16 measured thresholds of dissociative ionisation (of halomethanes, three hydrides and three carbonyls), ωB97M-V is off by a mean of 0.25 eV (2.1%), which passes the limit of 3% that was set beforehand, as do its trends."], "members": [{"member": "e⁻ + Ru(allyl)I → RuI⁺ + allyl + 2 e⁻", "ωB97M-V": 10.93, "PBE0-D3(BJ)": 10.87, "r²SCAN-D4": 10.87, "B2GP-PLYP-D3(BJ)": 11.06, "CCSD(T)": 11.03}, {"member": "e⁻ + Ru(allyl)I(CO) → RuI(CO)⁺ + allyl + 2 e⁻", "note": "ωB97M-V is 0.37 eV from CCSD(T) for this value, so the main value is unsure.", "ωB97M-V": 11.27, "PBE0-D3(BJ)": 11.31, "r²SCAN-D4": 11.36, "B2GP-PLYP-D3(BJ)": 11.83, "CCSD(T)": 11.63}, {"member": "e⁻ + Ru(allyl)I(CO)2 → RuI(CO)2⁺ + allyl + 2 e⁻", "ωB97M-V": 10.8, "PBE0-D3(BJ)": 10.78, "r²SCAN-D4": 10.74, "B2GP-PLYP-D3(BJ)": 11.03}, {"member": "e⁻ + Ru(allyl)I(CO)3 → RuI(CO)3⁺ + allyl + 2 e⁻", "ωB97M-V": 10.47, "PBE0-D3(BJ)": 10.31, "r²SCAN-D4": 10.15, "B2GP-PLYP-D3(BJ)": 10.66}], "agreement": {"margin": 0.05, "all methods": {"on_each_member's_sign": {"agree": 4, "disagree": 0}, "on_each_pair's_order": {"agree": 5, "disagree": 0, "too_close_to_tell": 1}}, "PBE0-D3(BJ) against ωB97M-V": {"on_each_member's_sign": {"agree": 4, "disagree": 0}, "on_each_pair's_order": {"agree": 6, "disagree": 0}, "mean_difference": -0.05, "mean_absolute_difference_as_percent_of_the_mean_size": 0.6, "mean_absolute_difference_in_changes_between_members_as_percent_of_their_mean_size": 25.3}, "r²SCAN-D4 against ωB97M-V": {"on_each_member's_sign": {"agree": 4, "disagree": 0}, "on_each_pair's_order": {"agree": 6, "disagree": 0}, "mean_difference": -0.0875, "mean_absolute_difference_as_percent_of_the_mean_size": 1.2, "mean_absolute_difference_in_changes_between_members_as_percent_of_their_mean_size": 48.6}, "B2GP-PLYP-D3(BJ) against ωB97M-V": {"on_each_member's_sign": {"agree": 4, "disagree": 0}, "on_each_pair's_order": {"agree": 5, "disagree": 0, "too_close_to_tell": 1}, "mean_difference": 0.277, "mean_absolute_difference_as_percent_of_the_mean_size": 2.6, "mean_absolute_difference_in_changes_between_members_as_percent_of_their_mean_size": 52.6}, "CCSD(T) against ωB97M-V": {"on_each_member's_sign": {"agree": 2, "disagree": 0}, "on_each_pair's_order": {"agree": 1, "disagree": 0}, "mean_difference": 0.23, "mean_absolute_difference_as_percent_of_the_mean_size": 2.1, "mean_absolute_difference_in_changes_between_members_as_percent_of_their_mean_size": 76.5}}}, {"quantity": "the threshold at 0 K of dissociative attachment, with the electron on what remains, in eV", "methods_and_checks": ["A threshold is the least energy that an electron has to bring for the parts at rest, with no barrier or resonance calculated, and a negative one means that the step gives out energy. Single points in PySCF, in a triple-zeta basis with diffuse functions (quadruple zeta for CCSD(T)), on ωB97X-D3(BJ) structures, with a shared spin–orbit shift and, unless the value is vertical, zero-point energy. A member may never have been made. Each ion has the lowest form that any start reached. Other isomers weren't searched for, and may lie lower. Thresholds of attachment aren't checked against measurements."], "members": [{"member": "e⁻ + Ru(allyl)I → RuI⁻ + allyl", "ωB97M-V": 1.48, "PBE0-D3(BJ)": 1.57, "r²SCAN-D4": 1.55, "B2GP-PLYP-D3(BJ)": 1.72, "CCSD(T)": 1.59}, {"member": "e⁻ + Ru(allyl)I(CO) → RuI(CO)⁻ + allyl", "ωB97M-V": 0.58, "PBE0-D3(BJ)": 0.62, "r²SCAN-D4": 0.64, "B2GP-PLYP-D3(BJ)": 0.92, "CCSD(T)": 0.86}, {"member": "e⁻ + Ru(allyl)I(CO)2 → RuI(CO)2⁻ + allyl", "ωB97M-V": -0.14, "PBE0-D3(BJ)": -0.29, "r²SCAN-D4": -0.43, "B2GP-PLYP-D3(BJ)": -0.46}, {"member": "e⁻ + Ru(allyl)I(CO)3 → RuI(CO)3⁻ + allyl", "ωB97M-V": -0.13, "PBE0-D3(BJ)": -0.39, "r²SCAN-D4": -0.62, "B2GP-PLYP-D3(BJ)": -0.41}], "agreement": {"margin": 0.05, "all methods": {"on_each_member's_sign": {"agree": 4, "disagree": 0}, "on_each_pair's_order": {"agree": 5, "disagree": 0, "too_close_to_tell": 1}}, "PBE0-D3(BJ) against ωB97M-V": {"on_each_member's_sign": {"agree": 4, "disagree": 0}, "on_each_pair's_order": {"agree": 5, "disagree": 0, "too_close_to_tell": 1}, "mean_difference": -0.07, "mean_absolute_difference_as_percent_of_the_mean_size": 23.2, "mean_absolute_difference_in_changes_between_members_as_percent_of_their_mean_size": 22.3}, "r²SCAN-D4 against ωB97M-V": {"on_each_member's_sign": {"agree": 4, "disagree": 0}, "on_each_pair's_order": {"agree": 5, "disagree": 0, "too_close_to_tell": 1}, "mean_difference": -0.162, "mean_absolute_difference_as_percent_of_the_mean_size": 39.1, "mean_absolute_difference_in_changes_between_members_as_percent_of_their_mean_size": 36.4}, "B2GP-PLYP-D3(BJ) against ωB97M-V": {"on_each_member's_sign": {"agree": 4, "disagree": 0}, "on_each_pair's_order": {"agree": 5, "disagree": 0, "too_close_to_tell": 1}, "mean_difference": -0.005, "mean_absolute_difference_as_percent_of_the_mean_size": 50.6, "mean_absolute_difference_in_changes_between_members_as_percent_of_their_mean_size": 44.9}, "CCSD(T) against ωB97M-V": {"on_each_member's_sign": {"agree": 2, "disagree": 0}, "on_each_pair's_order": {"agree": 1, "disagree": 0}, "mean_difference": 0.195, "mean_absolute_difference_as_percent_of_the_mean_size": 18.9, "mean_absolute_difference_in_changes_between_members_as_percent_of_their_mean_size": 18.9}}}]}